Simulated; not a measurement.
{"formula": "CaCu2P4", "space_group": "Fddd", "property": "band gap", "method": {"name": "HSE06, without phonons or spin–orbit coupling", "program": "dft", "known_error": "In our tests HSE06 closed several narrow gaps, of up to 0.3 eV, and an optical one of 0.75 eV. A zero can also be false where the real crystal has a lower symmetry."}, "values": {"band_gap_eV": 0.0}, "structure": {"origin_choice": 2, "cell": {"a": 5.248, "b": 9.541, "c": 19.56}, "sites": [["Ca", "8a", 0.125, 0.125, 0.125], ["Cu", "16g", 0.125, 0.125, 0.4984], ["P", "32h", 0.0499, 0.3066, 0.5737]], "relaxed_in": "r²SCAN", "starting_structure": "a guess, made by putting other elements into another crystal's structure, and relaxing or resizing it with learned potentials"}, "ground_state": {"method": "r²SCAN", "program": "dft", "energy_above_hull_meV_per_atom": 35, "band_gap_eV": 0.0, "magnetic_order": "none"}, "notes_on_the_results": {"notes": ["The valence and conduction bands overlap, by at least 0.08 eV."]}, "run_times": {"this_property": ["HSE06 single point with band energies (14 atoms, 75 k-points, bands at 9 k-points): 34 s on 16 vCPUs (AMD EPYC)."]}}